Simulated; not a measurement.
{"formula": "Mg3Pt2", "space_group": "C2/m", "property": "optical response and colour of a metal", "method": {"name": "r²SCAN", "program": "dft", "known_error": "In our tests on 21 metals, its reflectance near 633 nm missed the measured one by 4 percentage points in the median, but by 19 to 28 in copper, TiN and AuAl₂, and in an earlier test by 38 in VN."}, "notes": ["The spectrum is that of independent particles, without local fields or spin–orbit coupling. The free electrons' damping isn't calculated, but taken as 0.1 eV. The transitions between bands are smeared by 0.1 eV, and their lifetimes, which would smooth peaks and dips, are left out.", "A reflectance is a flat surface's at normal incidence, and the colour is that of its mirror reflection in daylight. They and ε are means over polarisations. The film is free-standing and has that mean ε, and the sunlight is AM1.5G. The sphere is far smaller than the wavelength, and a value for a range is a mean over photon energy.", "The lowest plasmon is taken as the first energy at which ε₁ rises through zero with an ε₂ under 2, or under 5 if that zero is sharp. The strongest peak of energy loss can lie far higher. Over 8 eV ε₁ often grazes zero, so the plasmon can be many eV wide, and another zero could have counted. Its energy hasn't been tested against measurement."], "caution": "The crystal's structure or ground state is in some doubt; see the notes after the results.", "structure": {"cell": {"a": 13.798, "b": 4.436, "c": 5.553, "beta": 107.58}, "sites": [["Mg", "2a", 0, 0, 0], ["Mg", "2c", 0, 0, 0.5], ["Mg", "4i", 0.2084, 0, 0.3138], ["Mg", "4i", 0.3915, 0, 0.1172], ["Pt", "4i", 0.198, 0, 0.8028], ["Pt", "4i", 0.4052, 0, 0.6314]], "relaxed_in": "r²SCAN", "starting_structure": "a calculated one from the Alexandria database"}, "values": {"unscreened_plasma_energy_of_free_electrons_eV": 5.55, "least_unscreened_plasma_energy_over_polarisations_eV": 5.26, "polarisation_of_plasmon_and_onset": "none, as they are those of the mean ε", "lowest_plasmon_eV": 14.57, "interband_onset_eV": null, "reflectance_percent": {"450 nm": 63, "550 nm": 67, "633 nm": 72, "650 nm": 73}, "permittivity_at_633_nm": {"ε1": -14, "ε2": 13}, "interband_ε2": {"0.5 eV": 111, "0.75 eV": 82, "1 eV": 50, "1.25 eV": 30, "1.5 eV": 21, "2 eV": 13, "3 eV": 7.5, "5 eV": 4.7}, "plasmonic_quality_−ε1/ε2_at_633_nm": 1.0, "colour_CIELAB": {"L*": 86, "a*": 2, "b*": 4, "C*": 4}, "sunlight_absorbed_by_an_opaque_piece_percent": 26, "daylight_through_a_10_nm_film_percent": 30, "width_of_hyperbolic_range_eV": 0.0, "absorption_of_a_small_sphere_in_water_um2_per_um3": {"400 to 700 nm": 21, "700 to 1350 nm": 3.0}, "mean_interband_ε2_from_800_to_2500_nm": 55}, "ground_state": {"method": "r²SCAN", "program": "dft", "energy_above_hull_meV_per_atom": 54, "magnetic_order": "none"}, "notes_on_the_results": {"notes": ["The free electrons' plasma energy is 5.55 eV (5.8 along b, 5.6 at 51° from c and 5.3 at 33° from a). The mean ε₁ first rises through zero at 7.15 eV, but with an ε₂ of 2.9 that is too damped to count as a plasmon. With such a loss a zero counts only if its width is under a fifth of its energy, and this one's width is more than that energy. The lowest zero that is sharp, or has little loss, is the plasmon at 14.57 eV.", "The mean ε₂ of the transitions between bands is already over 1 at 0.3 eV, the lowest energy that is looked at, so no onset is given. A clear window, in which it stays under 1 just above the plasmon, is looked for only where the plasmon lies under 5 eV.", "At 633 nm, depending on the polarisation, the reflectance runs from 71 to 74%, a contrast of 3 points.", "The absorption of a small sphere of it in water has no strong, clear peak between 0.5 and 5 eV, but rises to 98 μm² per μm³ by 5 eV. The sphere's plasmon needs ε₁ near −3.5 and a small ε₂.", "From 7.00 eV to 7.58 eV, ε₁ is negative for one polarisation and positive for another, and that is the widest of several such stretches. But to count as hyperbolic it has to be larger in size than ε₂ in both, and no such range is 0.05 eV wide. Within that stretch it comes nearest at 7.18 eV, where ε is −0.20 + 3.0i at 31° from a and 0.20 + 2.8i at 49° from c.", "The remaining notes are on the crystal's structure and ground state.", "The crystal lies 54 meV per atom above another structure of this formula, one from our own calculations in space group C2/c."]}, "run_times": {"this_property": ["r²SCAN single point with independent-particle optics (10 atoms, 384 k-points, 137 bands, k·p interpolation between the k-points): 46 s on 16 vCPUs (AMD EPYC)."]}}